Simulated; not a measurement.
{"formula": "C10H6CdN12", "space_group": "I4_1/amd", "property": "band gap under pressure", "method": {"name": "r²SCAN+rVV10, from cells of slightly less and more volume with the shape and atoms relaxed, at 0 K", "program": "dft", "known_error": "In our tests of r²SCAN on nine mostly stiff crystals without moments, the gap's dE/d ln V was on average 1.0 eV from the measured one and its dE/dP 7 meV per GPa, though a soft crystal's error per GPa can be many times that."}, "notes": ["Its molecules, chains or layers are only weakly bound to one another, so the modulus, and any slope per GPa, is rough.", "The remaining notes are on the crystal's structure and ground state.", "The gap in r²SCAN+rVV10 is typically 20 to 30% too narrow, by our tests."], "caution": "Some of these results are doubtful; see the notes after them.", "structure": {"origin_choice": 2, "cell": {"a": 6.448, "c": 32.548}, "sites": [["Cd", "4a", 0, 0.75, 0.125], ["C", "8e", 0, 0.25, 0.1218], ["C", "8e", 0, 0.25, 0.1665], ["C", "8e", 0, 0.25, 0.2479], ["C", "16h", 0, 0.0661, 0.2258], ["N", "16h", 0, 0.0647, 0.1848], ["N", "16h", 0, 0.0806, 0.0985], ["N", "16h", 0, 0.1484, 0.0596], ["H", "8e", 0, 0.25, 0.2812], ["H", "16h", 0, 0.0828, 0.7588]], "relaxed_in": "r²SCAN+rVV10", "starting_structure": "a measured one from the Crystallography Open Database"}, "values": {"gap_slope_with_pressure_meV_per_GPa": -85.4, "gap_slope_with_log_volume_eV": 2.19, "least_direct_gap_slope_with_log_volume_eV": 2.21, "hydrostatic_bulk_modulus_GPa": 25.6}, "ground_state": {"method": "r²SCAN+rVV10", "program": "dft", "energy_above_hull_meV_per_atom": 261, "band_gap_eV": 3.53, "magnetic_order": "none"}, "notes_on_the_results": {"notes": ["With 2% less and more volume (steps of 0.02 in ln V), and the shape and atoms relaxed, the pressure changes by +0.56 and −0.46 GPa, which is a bulk modulus of 25.6 GPa. Each 1% of volume changes a by 0.26% and c by 0.48%.", "The r²SCAN+rVV10 gap changes by −44 meV when squeezed and by +43 meV when stretched, so dE/d ln V is 2.19 eV and dE/dP is −85.4 meV per GPa.", "The least direct gap changes by −45 meV when squeezed and by +44 meV when stretched, so its dE/d ln V is 2.21 eV and its dE/dP is −86.4 meV per GPa.", "Its elastic constants didn't settle whether the structure is mechanically stable, and these results are for it with its symmetry kept."]}, "run_times": {"this_property": ["r²SCAN+rVV10 relaxation in a fixed cell, 7 runs (58 atoms, 64 k-points): from 15 s (1 step) to 54 s (8 steps) on 16 vCPUs (AMD EPYC), summing to 3.5 min.", "r²SCAN+rVV10 single point with band energies, 3 runs (58 atoms, 25 k-points): from 14 s (bands at 21 k-points) to 18 s (bands at 31 k-points) on 16 vCPUs (AMD EPYC), summing to 49 s.", "Together these used 70 vCPU-minutes."]}}